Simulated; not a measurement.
{"material": "amorphous Sc₀.₈Mg₀.₂O₁.₄ on 4H-SiC", "family": "amorphous insulators on GaN and silicon carbide", "design": {"channel": "4H-SiC", "host": "Sc", "guest": "Mg", "share": 0.2, "nitrogen": 0}, "what": "one cell of amorphous Sc₀.₈Mg₀.₂O₁.₄", "formula": "Mg9Sc36O63", "method": "Quenched from the melt with the learned potential PET-MAD, which also gave the vibrations, and relaxed with its cell in r²SCAN (our DFT code). The gap with vibrations is from one snapshot, so its difference from the gap at rest is noisy. A gap is at Γ. It passes over one filled level for every 20 anions, and up to as many empty ones that are spread over fewer than ten atoms. The optical permittivity is from r²SCAN in VASP.", "check_against_measurements": {"summary": "Barriers for holes were compared with 18 photoemission values from three groups, mostly of simple oxides on GaN. A change of insulator within one group's values was 0.63 eV off, against 1.03 eV for predicting no change, but among the metal oxides alone it was hardly better than predicting no change. Barriers for electrons failed the same check (1.6 eV off, no better than no change), and oxynitrides, the interface's own dipole and the other properties are unchecked.", "properties": {"barrier for holes": {"bar": "missed, with an error in a change of 0.63 eV, where 0.5 was allowed and predicting no change gives 1.03", "least_change_taken_as_resolved": "0.65 eV"}}, "failed": {"barrier for electrons": "an error in a change of 1.63 eV, against a bar of 0.50 and 1.60 for predicting no change"}}, "known_limit": "Against 12 measured cases on GaN and SiC, ten of this method's conduction edges were within about 0.8 eV, as often high as low. MgO's was about 3 eV too low, and that of an oxide of Al and Ti 1.5 eV too high. So a change in the barrier for electrons between insulators was no better than predicting none.", "caveats": ["By our own rule, a cell is partly crystallised if its cations' strongest Bragg peak is over half a perfect crystal's. Glassy ones have 0.15 to 0.4 of it, and some lie between.", "The hybrid's gaps of these glasses can miss those of real films by about 2 eV either way. Silica's is 9.9 eV against a measured 8.9 (Afanas'ev and Stesmans, 2000), and MgO's barriers on GaN are 2.3 eV for holes and 0.1 for electrons, against a measured 1.2 and 2.8 (Supardan and colleagues, 2019)."], "quench_ps": 13.8, "partly_crystallised": false, "gap_ev": {"r2scan": 4.224, "hse06": 5.305, "dielectric_dependent_pbe0": 6.162, "dielectric_dependent_pbe0_with_vibrations": 6.045}, "cations": {"Mg": {"anions_around": 4.778, "median_bond_angstrom": 2.029}, "Sc": {"anions_around": 5.889, "median_bond_angstrom": 2.102}}, "largest_force_left_ev_angstrom": 0.029, "structure_from_learned_potential": {"lattice_angstrom": [[11.124, 0.0, 0.0], [0.0, 11.124, 0.0], [0.0, 0.0, 11.124]], "sites_fractional": [["Mg", 0.5858, 0.827, 0.3087], ["O", 0.7645, 0.2835, 0.9466], ["O", 0.6364, 0.0546, 0.8632], ["Mg", 0.9913, 0.7129, 0.286], ["Sc", 0.6787, 0.1128, 0.6797], ["O", 0.7057, 0.8118, 0.1718], ["O", 0.433, 0.723, 0.315], ["Sc", 0.2505, 0.1904, 0.3531], ["O", 0.3735, 0.895, 0.5155], ["O", 0.1989, 0.5675, 0.1623], ["O", 0.8473, 0.5814, 0.6091], ["O", 0.2834, 0.3508, 0.0546], ["O", 0.017, 0.9948, 0.8037], ["O", 0.9591, 0.0853, 0.082], ["Sc", 0.5358, 0.3131, 0.4818], ["Mg", 0.023, 0.5638, 0.7774], ["Sc", 0.8608, 0.7536, 0.025], ["O", 0.4866, 0.7851, 0.0724], ["Mg", 0.0846, 0.9451, 0.0984], ["Sc", 0.5351, 0.1164, 0.2279], ["O", 0.6335, 0.7591, 0.4726], ["Mg", 0.6448, 0.1672, 0.9964], ["Sc", 0.8038, 0.403, 0.6493], ["Sc", 0.1586, 0.0997, 0.8482], ["O", 0.0324, 0.2118, 0.8927], ["O", 0.6878, 0.2708, 0.5793], ["O", 0.7284, 0.5116, 0.0621], ["Sc", 0.7511, 0.6691, 0.7744], ["O", 0.9715, 0.8757, 0.2195], ["O", 0.0417, 0.8145, 0.9798], ["O", 0.9491, 0.6344, 0.1336], ["O", 0.4676, 0.5399, 0.1112], ["Sc", 0.3543, 0.1825, 0.024], ["Sc", 0.782, 0.8847, 0.5522], ["O", 0.3395, 0.16, 0.8384], ["Sc", 0.9578, 0.2189, 0.2026], ["O", 0.5634, 0.6847, 0.7305], ["O", 0.467, 0.0319, 0.0355], ["O", 0.941, 0.99, 0.5446], ["Sc", 0.2928, 0.4687, 0.5041], ["Mg", 0.9835, 0.8222, 0.7971], ["O", 0.0723, 0.7097, 0.6957], ["Mg", 0.4293, 0.3763, 0.1787], ["Sc", 0.6323, 0.4156, 0.9482], ["Sc", 0.891, 0.0731, 0.905], ["Sc", 0.4721, 0.0241, 0.8015], ["O", 0.5704, 0.933, 0.6563], ["Sc", 0.5227, 0.5124, 0.6822], ["O", 0.6787, 0.583, 0.2899], ["O", 0.2044, 0.3082, 0.4911], ["Sc", 0.031, 0.3848, 0.4309], ["Sc", 0.5186, 0.5817, 0.3962], ["Sc", 0.3222, 0.2165, 0.6369], ["O", 0.1222, 0.7838, 0.405], ["Sc", 0.3456, 0.6733, 0.1625], ["O", 0.4049, 0.8647, 0.8499], ["O", 0.8826, 0.7749, 0.4406], ["O", 0.8539, 0.33, 0.305], ["O", 0.1234, 0.5249, 0.512], ["O", 0.8906, 0.0871, 0.3177], ["O", 0.5257, 0.2872, 0.0404], ["O", 0.4131, 0.6109, 0.5507], ["O", 0.2984, 0.6808, 0.9747], ["O", 0.1256, 0.5116, 0.9151], ["O", 0.6985, 0.045, 0.5048], ["O", 0.457, 0.5115, 0.8591], ["O", 0.4994, 0.9759, 0.3238], ["O", 0.8133, 0.9232, 0.9848], ["O", 0.6807, 0.0622, 0.132], ["O", 0.1662, 0.1367, 0.6696], ["Sc", 0.1067, 0.6547, 0.0254], ["O", 0.9394, 0.4139, 0.7594], ["Sc", 0.5007, 0.027, 0.5027], ["Sc", 0.3403, 0.8984, 0.0234], ["Sc", 0.4775, 0.7035, 0.8951], ["O", 0.406, 0.3801, 0.6214], ["O", 0.9319, 0.5514, 0.3643], ["Sc", 0.0316, 0.6789, 0.5335], ["Sc", 0.6226, 0.6452, 0.1234], ["O", 0.4191, 0.4326, 0.363], ["O", 0.1089, 0.2931, 0.2778], ["O", 0.6149, 0.2297, 0.3446], ["O", 0.2203, 0.0396, 0.016], ["O", 0.6266, 0.4902, 0.5175], ["O", 0.9683, 0.3803, 0.1005], ["O", 0.6825, 0.4718, 0.7755], ["Sc", 0.775, 0.6206, 0.4477], ["Sc", 0.8498, 0.485, 0.2029], ["O", 0.493, 0.1425, 0.6601], ["O", 0.6653, 0.7222, 0.9443], ["Sc", 0.9335, 0.3513, 0.9225], ["O", 0.9281, 0.2786, 0.5337], ["Sc", 0.6324, 0.911, 0.0238], ["O", 0.3957, 0.175, 0.4656], ["Sc", 0.4906, 0.7817, 0.5957], ["Sc", 0.2802, 0.8673, 0.3611], ["Sc", 0.7843, 0.1989, 0.4215], ["Mg", 0.8355, 0.9818, 0.1725], ["O", 0.8391, 0.1477, 0.7425], ["O", 0.8155, 0.8238, 0.712], ["O", 0.1772, 0.0243, 0.354], ["O", 0.9012, 0.6581, 0.8759], ["Mg", 0.1391, 0.4041, 0.1402], ["Sc", 0.3049, 0.4962, 0.9537], ["O", 0.3713, 0.2016, 0.2145], ["Sc", 0.9872, 0.1282, 0.6435], ["Sc", 0.01, 0.9502, 0.3835], ["O", 0.2501, 0.837, 0.1723]]}, "structure_after_r2scan": {"lattice_angstrom": [[10.801, -0.139, -0.043], [-0.139, 11.126, -0.214], [-0.043, -0.214, 11.361]], "sites_fractional": [["Mg", 0.59, 0.829, 0.3181], ["O", 0.755, 0.2928, 0.9194], ["O", 0.6279, 0.0604, 0.8716], ["Mg", 0.0369, 0.6997, 0.2622], ["Sc", 0.666, 0.1288, 0.6925], ["O", 0.6969, 0.8193, 0.1758], ["O", 0.439, 0.7156, 0.3013], ["Sc", 0.2498, 0.1935, 0.3491], ["O", 0.3764, 0.8904, 0.5165], ["O", 0.1688, 0.5802, 0.1702], ["O", 0.8678, 0.5882, 0.6028], ["O", 0.2757, 0.3496, 0.0585], ["O", 0.0373, 0.9707, 0.8269], ["O", 0.9585, 0.0814, 0.076], ["Sc", 0.5408, 0.3189, 0.4722], ["Mg", 0.0181, 0.5468, 0.7529], ["Sc", 0.8556, 0.7479, 0.028], ["O", 0.4771, 0.7801, 0.0652], ["Mg", 0.0816, 0.9424, 0.1022], ["Sc", 0.5346, 0.1109, 0.2336], ["O", 0.6244, 0.7513, 0.4716], ["Mg", 0.6515, 0.177, 0.0013], ["Sc", 0.7941, 0.4187, 0.63], ["Sc", 0.1584, 0.1002, 0.8538], ["O", 0.0084, 0.2001, 0.8697], ["O", 0.677, 0.2749, 0.5912], ["O", 0.7149, 0.5066, 0.0689], ["Sc", 0.7516, 0.674, 0.7829], ["O", 0.9708, 0.8678, 0.2215], ["O", 0.0437, 0.8008, 0.9888], ["O", 0.9365, 0.6279, 0.127], ["O", 0.4558, 0.5381, 0.1059], ["Sc", 0.3554, 0.1804, 0.033], ["Sc", 0.8244, 0.9334, 0.5972], ["O", 0.3444, 0.1517, 0.8567], ["Sc", 0.9518, 0.2186, 0.1948], ["O", 0.5606, 0.6898, 0.7355], ["O", 0.4641, 0.028, 0.0593], ["O", 0.9619, 0.0425, 0.5369], ["Sc", 0.2952, 0.468, 0.4988], ["Mg", 0.006, 0.8013, 0.8077], ["O", 0.0925, 0.6964, 0.6964], ["Mg", 0.4326, 0.3794, 0.1771], ["Sc", 0.6259, 0.4211, 0.9387], ["Sc", 0.8905, 0.0449, 0.896], ["Sc", 0.4642, 0.0175, 0.8011], ["O", 0.5732, 0.9378, 0.664], ["Sc", 0.524, 0.5161, 0.6786], ["O", 0.6838, 0.5901, 0.2916], ["O", 0.1985, 0.3048, 0.4899], ["Sc", 0.0225, 0.392, 0.4169], ["Sc", 0.525, 0.5889, 0.3981], ["Sc", 0.3177, 0.2202, 0.6225], ["O", 0.1323, 0.7867, 0.401], ["Sc", 0.3338, 0.6713, 0.1558], ["O", 0.3963, 0.8606, 0.8582], ["O", 0.8936, 0.8051, 0.4757], ["O", 0.8604, 0.3357, 0.3059], ["O", 0.1268, 0.5288, 0.4977], ["O", 0.8924, 0.0859, 0.3112], ["O", 0.5247, 0.2931, 0.037], ["O", 0.4158, 0.6105, 0.5494], ["O", 0.2844, 0.6554, 0.9709], ["O", 0.1134, 0.4811, 0.8991], ["O", 0.6988, 0.0486, 0.5153], ["O", 0.4569, 0.5044, 0.8524], ["O", 0.4927, 0.972, 0.3282], ["O", 0.8063, 0.9147, 0.9912], ["O", 0.6854, 0.0722, 0.1331], ["O", 0.1624, 0.1557, 0.6854], ["Sc", 0.0865, 0.6316, 0.0066], ["O", 0.9379, 0.3849, 0.7378], ["Sc", 0.5025, 0.0267, 0.5081], ["Sc", 0.3321, 0.9004, 0.0276], ["Sc", 0.4684, 0.6992, 0.8958], ["O", 0.4069, 0.3814, 0.6152], ["O", 0.9362, 0.5717, 0.359], ["Sc", 0.0454, 0.6872, 0.5318], ["Sc", 0.6125, 0.6452, 0.1289], ["O", 0.4225, 0.4323, 0.3611], ["O", 0.1091, 0.2952, 0.2736], ["O", 0.6262, 0.2243, 0.349], ["O", 0.2159, 0.0417, 0.0235], ["O", 0.6367, 0.493, 0.5175], ["O", 0.9609, 0.3737, 0.0937], ["O", 0.6885, 0.486, 0.7681], ["Sc", 0.7874, 0.6474, 0.4512], ["Sc", 0.8403, 0.4893, 0.2063], ["O", 0.4756, 0.1354, 0.6645], ["O", 0.6653, 0.71, 0.95], ["Sc", 0.9354, 0.3532, 0.9126], ["O", 0.9178, 0.2967, 0.5262], ["Sc", 0.624, 0.9136, 0.0332], ["O", 0.4004, 0.1758, 0.462], ["Sc", 0.4942, 0.783, 0.5991], ["Sc", 0.2912, 0.8755, 0.3555], ["Sc", 0.7944, 0.1861, 0.426], ["Mg", 0.8355, 0.9778, 0.1725], ["O", 0.8378, 0.0894, 0.7254], ["O", 0.8347, 0.8231, 0.7327], ["O", 0.1833, 0.025, 0.3489], ["O", 0.9115, 0.6393, 0.8772], ["Mg", 0.1339, 0.4066, 0.1455], ["Sc", 0.3008, 0.476, 0.9414], ["O", 0.378, 0.2085, 0.2182], ["Sc", 0.9855, 0.1884, 0.6594], ["Sc", 0.0098, 0.948, 0.3863], ["O", 0.2489, 0.8372, 0.1725]]}, "run_times": ["r²SCAN and HSE06 on the channel's crystal in our DFT code (8 atoms): 8 s on 16 vCPUs (Intel Xeon).", "melt, quench and vibrations of the glass with PET-MAD, 6 runs (108 atoms): 2,223 to 2,341 s each on 4 vCPUs (AMD EPYC).", "r²SCAN relaxation of the glass in our DFT code, 6 runs (108 atoms): 92 to 402 s each on 16 vCPUs (AMD EPYC, Intel Xeon).", "levels of the glass in our DFT code, once with HSE06 and twice with dielectric-dependent PBE0, 6 runs (108 atoms): 255 to 355 s each on 16 vCPUs (AMD EPYC).", "melt and quench of the insulator on the channel with PET-MAD, 10 runs (288 atoms): 743 to 9,118 s each on 16 vCPUs (AMD EPYC, Intel Xeon).", "r²SCAN relaxation of the stack in our DFT code, 10 runs (384 atoms): 229 to 581 s each on 16 vCPUs (AMD EPYC, Intel Xeon)."]}